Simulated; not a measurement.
{"formula": "MnIr3Ga2", "space_group": "Cmmm", "property": "Mössbauer parameters", "of": {"nucleus": "193Ir"}, "method": {"name": "r²SCAN", "program": "dft", "known_error": "These runs use the DFT code's usual PAW data, as the ground state did."}, "notes": ["The hyperfine field rests on the calculated magnetic order, leaves out its orbital and dipolar parts, which can be as large, and isn't given as a value. It has hardly been tested at this nucleus, and may be several times off.", "Spin–orbit coupling is left out, which can move the gradients at and beside Ir. In our tests it moved some heavy elements' by next to nothing, and Bi's in Bi₂Se₃ by over half.", "The gradients are those of the magnetic state, whose order, uneven filling of the orbitals or slight distortion can give a site a gradient or an asymmetry that the structure's symmetry forbids.", "Where the asymmetry is near 1, the signs and Vzz's axis say little.", "The remaining notes are on the crystal's structure and ground state.", "r²SCAN can give a metal moments that are too large, or that the real one lacks, and can choose the wrong order."], "caution": "Some of these results are doubtful; see the notes after them.", "values": {"sites": {"Ir1": {"isomer_shift_mm_per_s": -1.02, "quadrupole_splitting_mm_per_s": -0.45, "Vzz_1e21_V_per_m2": -2.6, "asymmetry": 0.85, "Vzz_axis": "along b", "contact_hyperfine_field_T": null}, "Ir2": {"isomer_shift_mm_per_s": -0.81, "quadrupole_splitting_mm_per_s": 0.63, "Vzz_1e21_V_per_m2": 3.61, "asymmetry": 0.95, "Vzz_axis": "at 56° to its shortest bond (to Ga)", "contact_hyperfine_field_T": null}}, "mean_isomer_shift_mm_per_s": -0.88}, "structure": {"cell": {"a": 4.281, "b": 12.855, "c": 6.055}, "sites": [["Mn", "4i", 0, 0.1685, 0], ["Ir", "4k", 0, 0, 0.2533], ["Ir", "8n", 0, 0.3357, 0.2556], ["Ga", "2b", 0.5, 0, 0], ["Ga", "2c", 0.5, 0, 0.5], ["Ga", "4j", 0, 0.1676, 0.5]], "relaxed_in": "r²SCAN", "starting_structure": "a calculated one from the Alexandria database"}, "ground_state": {"method": "r²SCAN", "program": "dft", "energy_above_hull_meV_per_atom": 6, "magnetic_order": "antiferromagnetic"}, "notes_on_the_results": {"notes": ["The parameters are for atoms at rest. Velocities are for the γ ray of 73 keV. The splitting has the sign of eQVzz, for the ground level's tabulated quadrupole moment Q of +751 mb (Stone, IAEA, INDC(NDS)-0833, 2021). A site's number counts its element's sites in the structure's order.", "At Ir1, a coarser mesh of k-points changes the quadrupole splitting by 0.04 mm/s.", "At Ir1 the calculation gives a contact hyperfine field of zero.", "At Ir2 the calculation gives a contact hyperfine field of size 48.7 T.", "By Löwdin's projections in the DFT code, Ir1's d orbitals hold 8.15 electrons, and dxy + dx²−y² − (dxz + dyz)/2 − dz² is 0.00, with z along the axis of Vzz; Ir2's d orbitals hold 8.16 electrons, and dxy + dx²−y² − (dxz + dyz)/2 − dz² is +0.02, with z along the axis of Vzz. These counts move charge from anions to cations, so they compare only between sites with like neighbours, and to about 0.03 electron. A positive imbalance makes Vzz more positive, but uneven p orbitals, which aren't counted, often outweigh it.", "The isomer shift is against Ir metal, from the density at the nucleus by a straight line that is fitted to the measured shifts of 7 sites. So few sites make the known error itself unsure, and five of them are complex ions, which we calculated in salts of our own choice."]}, "run_times": {"this_property": ["r²SCAN single point with electric field gradients (24 atoms, 576 k-points, spin-polarised): 7.0 min on 16 vCPUs (Intel Xeon).", "r²SCAN single point with electric field gradients on a coarser k-mesh as a check (24 atoms, 288 k-points, spin-polarised): 2.2 min on 16 vCPUs (Intel Xeon).", "r²SCAN single point (24 atoms, 288 k-points, spin-polarised): 72 s on 16 vCPUs (AMD EPYC).", "Together these used 2.8 vCPU-hours."]}}